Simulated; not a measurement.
{"formula": "YP3O9", "space_group": "C222_1", "property": "lattice thermal conductivity", "of": {"temperature_K": 300}, "method": {"name": "the phonons' Boltzmann equation with three-phonon, four-phonon and isotope scattering, and wave-like tunnelling between branches, on forces from r²SCAN", "program": "The DFT code, and phono3py 4.13, with our own scripts for the force constants, the four-phonon rates and the isotopes' scattering", "known_error": "In our test of r²SCAN near 300 K on 44 crystals that are bonded in three dimensions, it lay typically 13% above single crystals' measured values and 50% above polycrystals', and one in ten was off by a factor of 2. Our first tests had four-phonon rates from the quartic constants alone. With this record's method, on r²SCAN's or r²SCAN+rVV10's forces from the DFT code, 68 crystals' conductivities near 300 K lay a median of 12% above their measured values, and missed them by a factor of 1.3 on average. Most of those have no molecular ion."}, "notes": ["The crystal is taken as perfectly ordered, and any mixing of its elements on one kind of site, as in a solid solution, would usually lower the conductivity, and greatly if their masses differ widely.", "The conductivity is a mean over directions, for the perfect lattice as it is at 0 K, whether or not that survives to this temperature.", "The force constants were fitted to the forces in 70 randomly displaced supercells, with Born charges found by perturbation theory with r²SCAN.", "The strongest bonds set the cubic forces' share, which says little of a loosely held atom.", "The carriers' medians are weighted by the heat that each mode carries, and that of the free path needn't be the product of the other two. These medians follow whichever modes still carry the heat, so more scattering can raise them.", "Branches are counted from the lowest at each wavevector.", "The phonons' mesh has 210 wavevectors, and a listed mode's share of the heat is that of all its equivalent wavevectors together. The modes nearest Γ also stand for the longer waves that the mesh misses, so their shares, and those of the lowest frequencies, depend on the mesh. The four-phonon rates are sampled at random, so the lifetime and share of a mode that is scattered mostly that way can be far off.", "Tunnelling between branches is in the conductivity, and is left out of the shares of the heat and of the medians.", "An element's sites are numbered in the order in which the structure lists them.", "Wavevectors q are in the reciprocal axes of the conventional cell. After ≡ comes the shortest equivalent one.", "The remaining notes are on the crystal's structure and ground state.", "The gap in r²SCAN is typically 20 to 30% too narrow, by our tests."], "values": {"conductivity_W_per_m_K": 1.9, "conductivity_by_axis_W_per_m_K": {"a": 1.6, "b": 2.3, "c": 1.9}, "isotopically_pure_conductivity_W_per_m_K": 1.9, "conductivity_in_100_nm_grains_W_per_m_K": 1.7, "conductivity_by_axis_within_one_100_nm_grain_W_per_m_K": {"a": 1.5, "b": 2.0, "c": 1.5}, "frequency_below_which_heat_is_carried_in_100_nm_grains_cm-1": {"50%": 74, "90%": 331}, "percent_of_heat_by_the_lowest_three_branches_in_100_nm_grains": 48, "lattice_thermal_diffusivity_mm2_per_s": 0.93, "isochoric_heat_capacity_MJ_per_m3_K": 2.06, "heat_carriers": {"median_free_path_nm": null, "median_speed_km_per_s": 2.4, "median_lifetime_ps": null, "percent_of_heat_capacity_that_carries_half_the_heat": null}, "frequency_below_which_heat_is_carried_cm-1": {"50%": 70, "90%": 270}, "percent_of_heat_by_frequency_cm-1": {"0 to 100": 71, "100 to 200": 16, "200 to 300": 4, "300 to 400": 2, "400 to 500": 2, "500 to 600": 2, "over 600": 4}, "percent_of_heat_by_branch": {"1": 21, "2": 22, "3": 11, "4": 7, "5": 3, "6": 4, "7 to 78": 31}, "modes_that_carry_the_most_heat": [{"branch": 2, "at": "q = (0, 1/3, 1/7)", "equivalent_wavevectors": 4, "frequency_cm-1": 48, "speed_km_per_s": 4.6, "lifetime_ps": null, "percent_of_heat": null}, {"branch": 1, "at": "q = (0, 0, 1/7)", "equivalent_wavevectors": 2, "frequency_cm-1": 19, "speed_km_per_s": 2.7, "lifetime_ps": null, "percent_of_heat": null}, {"branch": 2, "at": "q = (1/5, 1/3, 1/7)", "equivalent_wavevectors": 8, "frequency_cm-1": 55, "speed_km_per_s": 3.8, "lifetime_ps": null, "percent_of_heat": null}, {"branch": 2, "at": "q = (0, 1/3, 0)", "equivalent_wavevectors": 2, "frequency_cm-1": 39, "speed_km_per_s": 4.0, "lifetime_ps": null, "percent_of_heat": null}, {"branch": 1, "at": "q = (0, 1/3, 0)", "equivalent_wavevectors": 2, "frequency_cm-1": 25, "speed_km_per_s": 2.3, "lifetime_ps": null, "percent_of_heat": null}, {"branch": 1, "at": "q = (0, 1/3, 1/7)", "equivalent_wavevectors": 4, "frequency_cm-1": 43, "speed_km_per_s": 3.5, "lifetime_ps": null, "percent_of_heat": null}, {"branch": 3, "at": "q = (0, 0, 1/7)", "equivalent_wavevectors": 2, "frequency_cm-1": 44, "speed_km_per_s": 6.0, "lifetime_ps": null, "percent_of_heat": null}, {"branch": 4, "at": "q = (1/5, 0, 0)", "equivalent_wavevectors": 2, "frequency_cm-1": 55, "speed_km_per_s": 6.5, "lifetime_ps": null, "percent_of_heat": null}], "heat_capacity_weighted_anharmonic_linewidth_percent_of_frequency": 2.5, "cubic_forces_at_classical_thermal_displacements_percent_of_harmonic": 13, "four_phonon_percent_of_heat_carrying_phonons_scattering": 16, "tunnelling_percent_of_conductivity": 19}, "structure": {"cell": {"a": 8.402, "b": 10.953, "c": 7.153}, "sites": [["Y", "4a", 0.1237, 0, 0], ["P", "4a", 0.7495, 0, 0], ["P", "8c", 0.0136, 0.3229, 0.457], ["O", "4b", 0, 0.3748, 0.25], ["O", "8c", 0.0163, 0.19, 0.0358], ["O", "8c", 0.1368, 0.3896, 0.9502], ["O", "8c", 0.1516, 0.0213, 0.6723], ["O", "8c", 0.1623, 0.3726, 0.5385]], "relaxed_in": "r²SCAN", "starting_structure": "a calculated one from the Alexandria database"}, "ground_state": {"method": "r²SCAN", "program": "dft", "energy_above_hull_meV_per_atom": 11, "magnetic_order": "none"}, "notes_on_the_results": {"notes": ["The isotopes' scattering is by Tamura's formula, with each atom's density of modes from our own sum over 12,820 wavevectors, in place of phono3py's widths.", "The four-phonon rates are our own sum of the golden rule. Beside the quartic constants, their amplitude has the cubic ones in second order, which cancel much of the quartic term where stiff bonds swing.", "Resonances, which the three-phonon rates already count, are subtracted from the four-phonon ones, and a rate that then falls below zero is set to zero.", "The conductivity along b may not be converged, since the mesh of phonons has no more wavevectors along b than the coarser one that checks it.", "In a piezoelectric crystal single modes' lifetimes are sensitive to the dynamical quadrupoles, which are left out. So the listed modes have no lifetimes or shares of the heat, and only the speed is given for the carriers.", "The conductivity would be 16% higher without four-phonon scattering, and 1% lower in the relaxation-time approximation.", "Our own correction for the longest sound waves, which phono3py's mesh samples poorly, gives 12% of the conductivity.", "The grains' walls are taken to scatter every phonon. The conductivity in grains includes 0.37 W/(m K) of tunnelling, which was calculated again with the walls' scattering added to the modes' widths. The values by axis within one grain include tunnelling.", "Tunnelling isn't calculated again for the mean values without four-phonon scattering and with one isotope of each element, but is held at 0.37 W/(m K).", "By the fitted force constants, the lowest optical mode at Γ is 56 cm⁻¹, moving the atoms mostly along b, with 56% of its kinetic energy on O (17% on O5 and 15% on O2), 25% on P (14% on P2 and 11% on P1) and 20% on Y; and the lowest mode of the waves that double the cell, at the zone-boundary point q = (1, 0, 0) ≡ (0, 1, 0), is 52 cm⁻¹, moving the atoms mostly along c, with 49% of its kinetic energy on O (15% on O5 and 12% on O3), 31% on P (26% on P2) and 19% on Y. A mode can be low because its atoms are heavy, so these shares needn't show which atom is held most loosely.", "A separate calculation of its harmonic spectrum, by frozen waves, found no imaginary mode at its own wavevectors.", "The remaining notes are on the crystal's structure and ground state.", "The crystal lies 11 meV per atom above another structure of this formula, a measured one (COD 1533452) in space group P2_1/m."]}, "run_times": {"this_property": ["Drawing of randomly displaced supercells: 3 s on 4 vCPUs (AMD EPYC).", "r²SCAN single point, 74 runs: from 5 s (78 atoms, 4 k-points) to 51 s (130 atoms, 4 k-points) on 16 vCPUs, summing to 23 min.", "r²SCAN DFPT permittivity and Born charges with their ground state (26 atoms, 32 k-points, further k-points of its own for the field's response): 11 s on 16 vCPUs (AMD EPYC).", "phono3py and our own script, phonon Boltzmann transport with three-phonon scattering and randomly sampled four-phonon processes, after a fit of force constants to given forces (26 atoms, 210 three-phonon q-points): 14 min on 16 vCPUs (AMD EPYC).", "Together these used 9.9 vCPU-hours."]}}